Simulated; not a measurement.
{"formula": "Sr2Zn2Sb2O", "space_group": "P6_3/mmc", "property": "surface energy and band edges", "of": {"face": "(0 0 0 1)", "terminations": ["SrO, with Zn at 2.01 Å beneath it as cut", "Zn, with Sb at 0.75 Å beneath it as cut"]}, "method": {"name": "r²SCAN on a slab, with HSE06 for the band edges that are marked so", "program": "dft", "known_error": "In our tests on ten faces, ionisation energies were on average 0.4 eV off in HSE06 and 0.8 in r²SCAN, and up to 1.1 and 1.7 too low (MgO), and seven faces' affinities 0.3 and 0.4 eV off on average, and up to 0.9 and 1.2; the surface energy is untested."}, "notes": ["The cut breaks 5.8 Zn–O (2.01 Å) bonds per nm², besides 17.4 Sr–Zn (3.27 Å) contacts, for the two new faces together.", "The slab's two sides differ, so its energy and stress are their means, and any pair of numbers is in the order of the terminations.", "The slab is bare and stoichiometric. A learned potential (PET-OMat) chose its cut and starting positions, from which r²SCAN relaxed it, with its middle held. A reconstruction may have been missed.", "The remaining notes are on the crystal's structure and ground state.", "The gap of an oxide of Zn, Cd, In or tetravalent Sn in r²SCAN is often half the real one.", "With spin–orbit coupling a gap in r²SCAN is usually too narrow, so it needn't be nearer the real one than the gap without."], "structure": {"cell": {"a": 4.458, "c": 19.675}, "sites": [["Sr", "2a", 0, 0, 0], ["Sr", "2b", 0, 0, 0.25], ["Zn", "4f", "1/3", "2/3", 0.1478], ["Sb", "4f", "1/3", "2/3", 0.6098], ["O", "2c", "1/3", "2/3", 0.25]], "relaxed_in": "r²SCAN", "starting_structure": "a guess, made by putting other elements into another crystal's structure, and relaxing or resizing it with learned potentials", "slab": {"atoms": 28, "thickness_A": 39.4, "surface_cell": {"a": 4.46, "b": 4.46, "gamma": 120.0}}}, "values": {"mean_surface_energy_J_per_m2": 0.57, "ionisation_energy_eV": [2.0, 4.7], "electron_affinity_eV": [1.08, 3.78], "ionisation_energy_hse06_eV": [2.17, 4.79], "electron_affinity_hse06_eV": [1.03, 3.65], "mean_tensile_surface_stress_averaged_over_directions_N_per_m": 0.9, "outer_atoms_move_out_from_slab_middle_A": [{"Sr": -0.1, "O": 0.02}, {"Zn": -0.38}]}, "ground_state": {"method": "r²SCAN", "program": "dft", "energy_above_hull_meV_per_atom": 0, "magnetic_order": "none"}, "notes_on_the_results": {"notes": ["The values leave out spin–orbit coupling, which takes the crystal's gap from 0.92 to 0.72 eV, and can move both band edges."]}, "run_times": {"this_property": ["The learned potential PET-OMat, first guess at the structure, which DFT may not use (14 atoms): 8 s on 4 vCPUs (AMD EPYC).", "The learned potential PET-OMat, screening and relaxations of candidate slabs, 3 runs (at most 128 atoms): from 34 s (1 face) to 5.4 min (15 faces) on 16 vCPUs (AMD EPYC), summing to 7.9 min.", "r²SCAN single point, 9 runs: from 25 s (28 atoms, 72 k-points) to 6.3 min (140 atoms, 8 k-points, cell with vacuum) on 16 vCPUs, summing to 15 min.", "r²SCAN single point, 4 runs (14 atoms): from 7 s (16 k-points, cell with vacuum) to 17 s (128 k-points) on 4 vCPUs (AMD EPYC), summing to 46 s.", "r²SCAN relaxation in a fixed cell (14 atoms, 25 k-points, cell with vacuum, 6 steps): 15 s on 4 vCPUs (AMD EPYC).", "r²SCAN relaxation in a fixed cell, 5 runs (cell with vacuum): from 18 s (28 atoms, 25 k-points, 2 steps) to 7.9 min (84 atoms, 6 k-points, 6 steps) on 16 vCPUs, summing to 17 min.", "r²SCAN single point with band energies, 3 runs (cell with vacuum): from 33 s (28 atoms, 49 k-points, bands at 16 k-points) to 12 min (140 atoms, 8 k-points, bands at 11 k-points) on 16 vCPUs, summing to 18 min.", "r²SCAN single point with band energies, 2 runs (14 atoms, bands at 1 k-point): 9 s (72 k-points) and 10 s (98 k-points) on 4 vCPUs (AMD EPYC).", "HSE06 single point (14 atoms, 72 k-points): 25 s on 16 vCPUs (AMD EPYC).", "HSE06 single point, 3 runs (cell with vacuum): from 28 s (14 atoms, 16 k-points) to 8.2 min (70 atoms, 3 k-points) on 16 vCPUs (Intel Xeon), summing to 13 min.", "Together these used 19 vCPU-hours.", "These runs were for 3 cuts of its faces together."]}}